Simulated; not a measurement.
{"formula": "Cs2PdSe8", "space_group": "I4_1/acd", "property": "relaxed structure and ground state", "method": {"name": "rev-vdW-DF2", "program": "VASP 6.6.1", "in_general": "The crystal is relaxed with density functional theory in VASP, a plane-wave PAW code, using rev-vdW-DF2, a nonlocal van der Waals functional, with spin. DFT starts from a learned potential's guess (PET-MAD or PET-OMat) where that lies near the starting structure, and from the starting structure too where the guess goes far. A few collinear magnetic orders are tried wherever a moment survives, and the relaxation keeps the starting symmetry unless such an order lowers it. All this is at 0 K, for perfectly ordered crystals, without zero-point energy, spin–orbit coupling or a Hubbard U. VASP gives the energies, forces and stresses, and our own optimiser moves the atoms and the cell, with the stress corrected for the finite cutoff."}, "values": {"volume_Å3_per_atom": 32.86, "density_g_per_cm3": 4.61, "formation_energy_eV_per_atom": -0.488, "band_gap_eV": 1.05, "least_direct_gap_eV": 1.05, "magnetic_order": "none"}, "structure": {"origin_choice": 2, "cell": {"a": 15.003, "c": 12.847}, "sites": [["Cs", "16f", 0.1128, 0.3628, 0.125], ["Pd", "8a", 0, 0.25, 0.375], ["Se", "32g", 0.0337, 0.0899, 0.886], ["Se", "32g", 0.0947, 0.0028, 0.3444]], "relaxed_in": "rev-vdW-DF2", "starting_structure": "a calculated one from the Materials Project", "before_relaxation": {"space_group": "I4_1/acd", "origin_choice": 2, "cell": {"a": 15.221, "c": 13.165}, "sites": [["Cs", "16f", 0.1156, 0.3656, 0.125], ["Pd", "8a", 0, 0.25, 0.375], ["Se", "32g", 0.0289, 0.0917, 0.8841], ["Se", "32g", 0.0928, 0.0047, 0.3404]]}}, "notes_on_the_results": {"notes": ["Relaxed Cs₂PdSe₈: space group I4_1/acd, 44 atoms in the primitive cell, 32.86 Å³ per atom, 4.61 g/cm³", "Neighbours: Cs has 10 Se at 3.61 to 4.14 Å and 2 Pd at 4.01 Å [2 more Se at 4.66 Å]. Pd has 4 Se at 2.46 Å [PdSe₄ square]. Se1 has 1 Se at 2.39 Å, 1 Pd at 2.46 Å (Se–Se–Pd 111°) and 3 Cs (1 at 3.61, 1 at 3.63 and 1 at 3.84 Å). Se2 has 2 Se at 2.39 and 2.43 Å (104° apart) and 2 Cs at 3.78 and 4.14 Å.", "Formation energy: −0.488 eV per atom, from bcc Cs (space group Im-3m), fcc Pd (space group Fm-3m, ferromagnetic in rev-vdW-DF2, unlike the real metal) and trigonal Se (space group P3_121).", "Magnetism: no moments survive from a start with parallel spins.", "Band gap (rev-vdW-DF2): 1.05 eV, direct, at a point near k = (1, 0, 0.07). Here k is in the reciprocal axes of the conventional cell."]}, "run_times": {"this_calculation": ["The learned potential PET-MAD, first guess at the structure, which DFT may not use (44 atoms): 11 s on 4 vCPUs (Intel Xeon).", "VASP, rev-vdW-DF2 single point, 2 runs (44 atoms): 6.9 min (4 k-points, spin-polarised, light settings) and 13 min (3×3×3 k-mesh) on 32 vCPUs.", "The learned potential PET-OMat, finite-difference Hessian to precondition DFT's relaxation (44 atoms): 10 s on 4 vCPUs (AMD EPYC).", "VASP, rev-vdW-DF2 relaxation (44 atoms, 4 k-points, 5 steps): 23 min on 32 vCPUs (Intel Xeon).", "VASP, rev-vdW-DF2 single point with band energies (44 atoms, 2×2×2 k-mesh, bands at 51 k-points): 23 min on 32 vCPUs (AMD EPYC).", "Together these used 35 vCPU-hours."]}}